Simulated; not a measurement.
{"formula": "Y2In3", "space_group": "Cmce", "property": "Bader charges", "method": {"name": "r²SCAN, with Bader's analysis of the density", "program": "our DFT code", "known_error": "In our tests on over 100 crystals, our DFT code's and VASP's mean charges of an element differed by 0.01 e in the median, and by about 0.3 e at most, in perchlorates, where our DFT code's match a calculation with all the electrons."}, "notes": ["Sites are numbered by element in the order of the structure's list, and are given only where an element's atoms differ by 0.05 e or more.", "A Bader charge is not an oxidation state: in a salt it's usually smaller, and in an alloy it also counts how the atoms share the space.", "Our own script averages the atoms' charges, and gives any maximum of the density on a bond between two like atoms of a non-metal or metalloid to those atoms.", "Electrons between the atoms, as in an electride, count as an atom's unless the density has a maximum there."], "caution": "The crystal's structure or ground state is in some doubt; see the notes after the results.", "structure": {"cell": {"a": 6.181, "b": 10.584, "c": 8.226}, "sites": [["Y", "8f", 0, 0.1495, 0.3979], ["In", "4a", 0, 0, 0], ["In", "8e", 0.25, 0.3824, 0.25]], "relaxed_in": "r²SCAN", "starting_structure": "a guess, made by putting other elements into a known structure and scaling its cell"}, "values": {"mean_charges_e": {"Y": 1.51, "In": -1.01}, "charges_of_unlike_sites_e": {"In1": -0.68, "In2": -1.17}, "mean_basin_volumes_Å3": {"Y": 19.4, "In": 31.9}}, "ground_state": {"method": "r²SCAN", "program": "our DFT code", "energy_above_hull_meV_per_atom": 123, "magnetic_order": "none"}, "notes_on_the_results": {"notes": ["The remaining notes are on the crystal's structure and ground state.", "Another structure of this formula, one from Alexandria in space group Fdd2, lies 104 meV per atom below the crystal."]}, "run_times": {"this_property": ["Our DFT code, r²SCAN single point with Bader charges (10 atoms, 360 k-points): 56 s on 4 vCPUs (Intel Xeon)."]}}